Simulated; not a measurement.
{"property": "formation energy and charge levels of a defect in a 2D semiconductor or insulator", "host": "monolayer InSe (GaSe type)", "formula": "InSe", "defect": "Mn on a site of In", "symbol": "Mn_In", "series": ["Atoms on a site of In, in monolayer InSe, with what is put in changing", "Monolayers with Mn on the site of a cation, with the host changing"], "method": "Plane-wave PAW DFT in our DFT code, on a free-standing monolayer that repeats only in its plane, with no symmetry and no vibrations. r²SCAN+rVV10 made 121 rough relaxations in a cell of 36 sites at one k-point, from different sites, remade bonds, random moves and net spins, and from the lowest neutral shapes among 120 relaxations in a learned potential. The search had no starts from the learned potential PET-MAD. In 3,051 other cases its starts gave a neutral form over 0.1 eV (4% of a typical gap) below the other first starts' in 1.0%, and such a form of another defect in 2.4%. That test covered only neutral states. r²SCAN+rVV10 relaxed the lowest few at each charge in the main cell of 144 sites at Γ, and HSE06, which has no dispersion here, relaxed the lowest few of those, and each charge's shape at the next. r²SCAN+rVV10 also tried HSE06's lowest. rev-vdW-DF2 relaxed only r²SCAN+rVV10's lowest, or failing that HSE06's. Each of these three functionals has its own lattice, which is held. Forces were brought under 0.025 eV/Å. The charges from −2 to +2 were tried. The screened hybrid is a single point on HSE06's structure. It is r²SCAN with a share of exact exchange that follows the sheet's calculated screening, from 14% at short range to 100% at long range. Spin–orbit coupling is only in the values that name it, which are single points with any moment along the normal. Each listed charge's lowest state in the main cell was tested by our DFT code's search for lower electronic states. A charged cell is corrected to a lone defect by our own form of the dielectric-slab correction (after Komsa and others, Phys. Rev. X 4, 031044), with r²SCAN+rVV10's static polarisabilities and the far atoms' potentials.", "lab_check_and_known_error": "This kind missed its lab check for levels, sites and ionisation energies, and passed it for the type of doping. The levels were measured by tunnelling in Mo and W dichalcogenides on substrates, while these sheets are free, and are themselves uncertain by 0.1 to 0.35 eV. With spin–orbit shifts added, HSE06's one-electron levels missed 21 measured depths by 0.30 eV on average (14% of the gap, against a mark of 10%), mostly by being shallower, and ordered 87% of clearly different pairs rightly. Its charge transition levels missed 12 by 0.29 eV (15%), the screened hybrid's by 0.27 (14%), and both ordered only 55% rightly. HSE06 had the measured type of doping in 24 of 26 cases, and the site, shape or spin in 10 of 14, some of them measured on thicker crystals, and two hosts' ionisation energies missed by 3% on average. Before doubtful measurements were set aside those were 25 of 29, 10 of 15 and, for three hosts, 6%. No formation energy was checked against a measurement. In r²SCAN+rVV10, and mostly in Mo and W dichalcogenides, a cell about twice as large moved formation energies and levels by 0.02 eV on average (under 1% of the mean energy or gap), though a shallow carrier's can move by 0.2. In that functional VASP repeated 49 formation energies to 0.02 eV on average (0.7% of their mean size), and 99 levels to under 0.01 eV (0.3% of the gap). In 59 cases from across this kind, a search with three times the starts found an HSE06 state that was over 0.1 eV lower (4% of a typical gap) at 10 of 195 charges, by up to 0.85 eV, though at none in a Mo or W dichalcogenide.", "definitions": "A defect counts as named while its guests stay near their sites and no other atom leaves its own by most of a bond. Other defects of the same atoms, such as swaps, weren't searched in full. Charge transition levels are thermodynamic, between the lowest shapes and spins found at each charge, and include the weakly screened energy of charging a sheet in vacuum. Of the band gaps, only the screened hybrid's and G₀W₀'s have that energy too, so a level just beyond another method's edge (a negative depth) can be inside a free sheet's gap. The screened hybrid's depths can be a few tenths of an eV too large, as its gap is mostly wider than G₀W₀'s and lacks spin–orbit coupling. A substrate or a dielectric would narrow the gap, and make donors and acceptors shallower. A carrier spreads over the cell if its mean weight on the outer half of the atoms is over 60% of that on all. A charge that is only such a carrier isn't counted, and a method that doesn't hold a charge has no value for its levels. A defect that is positive at mid-gap acts as a donor, and one that is negative as an acceptor, while a neutral one may still be a deep trap. There two charges are given where a level lies within 0.1 eV, and a neutral defect's spread carrier counts as given up. The screening length is 2π times the in-plane polarisability. One-electron levels are Kohn–Sham eigenvalues above that method's valence band, aligned by the far atoms with no charge correction. They're among the ten bands on either side of the last filled one, less those that spread over the cell. Without spin or spin–orbit coupling each holds two electrons. HSE06's solid reservoirs have r²SCAN+rVV10's cells, which are scaled to its own minimum unless they hold layers, chains or molecules. In a limit that is rich in one of the host's elements, the monolayer sets the other's, and no further compound is considered. A method in which the monolayer is unstable against its elements has no such limits. Heights count from the bent sheet, and nearest atoms are in Å from the defect's middle, with z along the normal. Moments are Hirshfeld's. A small v is a vacancy.", "notes": ["The functionals differ over magnetic metals, and HSE06 suits them least, so formation energies from metallic Mn are less sure, though the levels don't rest on that. In HSE06, r²SCAN+rVV10 and rev-vdW-DF2 that metal has 4.0, 2.8 and 0.5 μB, and a cohesion of 2.3, 3.3 and 4.0 eV an atom.", "At the charge +2, HSE06 didn't hold a further hole at the defect.", "At the charge -2, HSE06 didn't hold a further electron at the defect."], "host_values": {"lattice_constants_Å": {"HSE06": [4.039], "r²SCAN+rVV10": [4.007], "rev-vdW-DF2": [4.049]}, "bonds_in_HSE06_Å": {"In–Se": [2.65], "In–In": [2.8]}, "band_gap_eV": {"HSE06": 2.27, "screened hybrid": 3.18, "r²SCAN+rVV10": 2.07, "rev-vdW-DF2": 1.46, "r²SCAN+rVV10 with spin–orbit coupling": 2.05, "G₀W₀ from r²SCAN, on HSE06's structure": 3.02}, "valence_band_from_the_vacuum_eV": {"HSE06": -6.43, "screened hybrid": -6.95, "r²SCAN+rVV10": -6.27, "rev-vdW-DF2": -6.16, "r²SCAN+rVV10 with spin–orbit coupling": -6.24}, "static_screening_length_in_r²SCAN+rVV10_Å": 40.1, "carriers_trapped_by_the_perfect_sheet": {"about": "In the same cells and methods, the sheet with no defect was searched for a pair of holes or of electrons that traps itself, from joined atoms and broken bonds, and in HSE06 for a single carrier, from a few distortions. A positive depth means that they are lower trapped than in the band, and a negative one that the state is metastable. No barrier to trapping was calculated, and none of this was checked against a measurement.", "states": [{"carriers": "a hole", "structure_in_HSE06": "No bond is made or broken. The largest moment is 0.09 μB, on Se.", "transition": "(+1/0)", "above_the_valence_band_eV": {"HSE06": -0.24, "screened hybrid": 0.2}}, {"carriers": "two holes", "structure_in_HSE06": "One In lies 1.09 Å outwards from a site of In, with 3 Se at 2.52 Å. One In lies 1.09 Å outwards from a site of In, with 3 Se at 2.52 Å. Those two sites are 2.80 Å apart, one above the other.", "transition": "(+2/0)", "above_the_valence_band_eV": {"HSE06": -0.41, "screened hybrid": -0.05, "r²SCAN+rVV10": -0.74}}]}, "formation_energy_eV_per_formula_unit": {"HSE06": -1.29, "r²SCAN+rVV10": -1.2, "rev-vdW-DF2": -0.89}}, "formation_energy_when_neutral_eV": {"from α-Mn and solid In (I4/mmm)": {"HSE06": 0.17, "r²SCAN+rVV10": 0.56, "rev-vdW-DF2": 1.23}, "on the two limits": "They are lower bounds, since a guest's own compounds with the host's elements may form first, which can raise them by several eV.", "In-rich, with Mn from α-Mn": {"HSE06": 0.17, "r²SCAN+rVV10": 0.56, "rev-vdW-DF2": 1.23}, "Se-rich, with Mn from α-Mn": {"HSE06": -1.12, "r²SCAN+rVV10": -0.64, "rev-vdW-DF2": 0.34}}, "charge_with_the_Fermi_level_at_mid_gap": {"HSE06": "0", "screened hybrid": "0", "r²SCAN+rVV10": "0", "rev-vdW-DF2": "0"}, "charges_stable_within_the_gap": {"HSE06": [1, 0, -1], "screened hybrid": [1, 0, -1]}, "charge_transition_levels": [{"transition": "(+1/0)", "from_the_vacuum_eV": {"HSE06": -5.93, "screened hybrid": -6.16, "r²SCAN+rVV10": -6.36, "rev-vdW-DF2": -6.44, "r²SCAN+rVV10 with spin–orbit coupling": -6.36}, "above_the_valence_band_eV": {"HSE06": 0.51, "screened hybrid": 0.78, "r²SCAN+rVV10": -0.09, "rev-vdW-DF2": -0.29, "r²SCAN+rVV10 with spin–orbit coupling": -0.12}, "below_the_conduction_band_eV": {"HSE06": 1.76, "screened hybrid": 2.4, "r²SCAN+rVV10": 2.16, "rev-vdW-DF2": 1.75, "r²SCAN+rVV10 with spin–orbit coupling": 2.17}}, {"transition": "(0/-1)", "from_the_vacuum_eV": {"HSE06": -5.17, "screened hybrid": -5.19, "r²SCAN+rVV10": -5.07, "rev-vdW-DF2": -5.0, "r²SCAN+rVV10 with spin–orbit coupling": -5.06}, "above_the_valence_band_eV": {"HSE06": 1.26, "screened hybrid": 1.75, "r²SCAN+rVV10": 1.2, "rev-vdW-DF2": 1.16, "r²SCAN+rVV10 with spin–orbit coupling": 1.18}, "below_the_conduction_band_eV": {"HSE06": 1.0, "screened hybrid": 1.42, "r²SCAN+rVV10": 0.87, "rev-vdW-DF2": 0.31, "r²SCAN+rVV10 with spin–orbit coupling": 0.87}}], "agreement_of_the_methods": "HSE06, r²SCAN+rVV10 and rev-vdW-DF2 agree on the sign of the formation energy from the elements, and span 1.06 eV, or 86% of the largest. HSE06, screened hybrid, r²SCAN+rVV10 and rev-vdW-DF2 agree on its charge at mid-gap. From the vacuum, the 4 functionals' (+1/0) levels span 0.51 eV, or 22% of HSE06's gap. From the vacuum, the 4 functionals' (0/-1) levels span 0.19 eV, or 8% of HSE06's gap.", "states": [{"charge": 1, "method": "HSE06", "net_spin_μB": 5, "structure": "One Mn lies 1.13 Å outwards from a site of In, with 3 Se at 2.47 Å. From it, that site's other neighbours are 1 In at 4.90 Å.", "largest_moments_μB": ["Mn 4.67", "Se 0.06", "Se 0.06", "Se 0.06"], "Bader_charges_e": ["Mn +1.13"], "one_electron_levels_in_the_gap_eV": {"HSE06": ["2.12: up, empty, 56% on Se, 43% on In", "2.13: down, empty, 56% on Se, 43% on In"], "r²SCAN+rVV10 with spin–orbit coupling": ["1.65: empty", "1.73: empty"]}, "charge_correction_eV": 0.7, "nearest_atoms": ["Mn 0.00 0.00 2.48", "Se 0.00 2.46 2.71", "Se 2.13 -1.23 2.71", "Se -2.13 -1.24 2.71", "In 0.00 0.00 -2.42", "In -2.05 3.51 1.46", "In 2.02 -3.54 1.46", "In 4.08 0.02 1.46", "In -4.07 0.02 1.46", "In 2.06 3.51 1.46", "In -2.01 -3.54 1.46"]}, {"charge": 0, "method": "HSE06", "net_spin_μB": 4, "structure": "One Mn lies 0.37 Å outwards from a site of In, with 3 Se at 2.49 Å and 1 In at 3.00 Å.", "largest_moments_μB": ["Mn 4.43", "In -0.27", "Se -0.10", "Se -0.10", "Se -0.10"], "Bader_charges_e": ["Mn +1.00"], "one_electron_levels_in_the_gap_eV": {"HSE06": ["0.00 (×2): up, filled, 66% on Se, 34% on In", "1.32: up, empty, 50% on Se, 36% on In, 14% on Mn", "0.01: down, filled, 63% on Se, 31% on In, 6% on Mn"], "r²SCAN+rVV10 with spin–orbit coupling": ["0.01 (×3): filled", "0.99: empty"]}, "nearest_atoms": ["Mn 0.00 0.00 1.81", "Se -2.06 -1.19 2.57", "Se 0.00 2.37 2.58", "Se 2.06 -1.19 2.57", "In 0.00 0.00 -1.20", "In -2.06 3.52 1.42", "In 4.08 0.02 1.42", "In 2.06 3.52 1.42", "In 2.02 -3.55 1.42", "In -4.08 0.02 1.42", "In -2.02 -3.55 1.42"], "next_states_found": [{"higher_by_eV": {"HSE06": 0.27}, "net_spin_μB": 6, "structure": "One Mn lies 0.32 Å outwards from a site of In, with 3 Se at 2.53 Å and 1 In at 3.24 Å."}, {"higher_by_eV": {"HSE06": 0.88}, "net_spin_μB": 6, "structure": "One In lies 1.97 Å outwards from a site of In, with 3 Se at 2.66 Å. One Mn lies 0.97 Å outwards from a site of In, with 3 Se at 2.48 Å. Those two sites are 2.80 Å apart, one above the other."}]}, {"charge": -1, "method": "HSE06", "net_spin_μB": 5, "structure": "One Mn lies 0.29 Å outwards from a site of In, with 3 Se at 2.57 Å and 1 In at 2.83 Å.", "largest_moments_μB": ["Mn 4.64", "Se 0.06", "Se 0.06", "Se 0.06"], "Bader_charges_e": ["Mn +1.01"], "one_electron_levels_in_the_gap_eV": {"HSE06": ["0.10 (×2): up, filled, 66% on Se, 34% on In", "0.62: up, filled, 55% on Se, 31% on In, 14% on Mn", "0.10 (×2): down, filled, 66% on Se, 34% on In", "0.26: down, filled, 54% on Se, 32% on In, 14% on Mn"], "r²SCAN+rVV10 with spin–orbit coupling": ["0.00: filled", "0.04: filled", "0.10 (×5): filled", "0.24: filled", "0.73: filled"]}, "charge_correction_eV": 0.68, "nearest_atoms": ["Mn 0.00 0.00 1.73", "In 0.00 0.00 -1.09", "Se 0.00 2.37 2.73", "Se -2.05 -1.18 2.73", "Se 2.05 -1.18 2.73", "In 1.98 3.46 1.41", "In -1.97 3.46 1.41", "In -3.98 -0.02 1.42", "In -2.01 -3.44 1.41", "In 2.01 -3.44 1.41", "In 3.99 -0.02 1.41"]}], "lowest_neutral_shapes_of_the_search": [{"method": "r²SCAN+rVV10, roughly, in the small cell", "above_the_lowest_eV": 0.0, "net_spin_μB": 4, "structure": "One Mn lies 0.31 Å outwards and 0.05 Å sideways from a site of In, with 3 Se at 2.45 Å and 1 In at 2.83 Å."}, {"method": "r²SCAN+rVV10, roughly, in the small cell", "above_the_lowest_eV": 0.46, "net_spin_μB": 6, "structure": "One Mn lies 0.17 Å outwards and 0.05 Å sideways from a site of In, with 3 Se at 2.51 Å and 1 In at 3.06 Å."}], "run_times": ["r²SCAN+rVV10 single point in our DFT code (36 atoms): 12 s on 4 vCPUs (AMD EPYC).", "r²SCAN+rVV10 rough relaxations of the search, up to eight in turn, in our DFT code, 27 runs (36 atoms): 38 to 1,719 s each on 4 vCPUs (AMD EPYC 9755).", "relaxations with a learned potential, and not DFT (36 atoms): 2 s on one shared H100.", "r²SCAN+rVV10 single point in our DFT code, 5 runs (144 atoms): 79 to 569 s each on 16 vCPUs (AMD EPYC, AMD EPYC 9755, Intel Xeon 6975P-C).", "r²SCAN+rVV10 relaxation in our DFT code, 14 runs (144 atoms): 384 to 953 s each on 16 vCPUs (AMD EPYC 9755, Intel Xeon 6975P-C).", "HSE06 single point in our DFT code (144 atoms): 15 s on one H200.", "HSE06 relaxation in our DFT code, 12 runs (144 atoms): 23 to 51 s each on one H100.", "r²SCAN+rVV10 relaxation in our DFT code, in which at least one calculation stopped for want of memory (144 atoms): 413 s on 16 vCPUs (Intel Xeon 6975P-C).", "r²SCAN+rVV10 relaxation in our DFT code (144 atoms): 43 s on one H100.", "HSE06 search for a lower electronic state in our DFT code, 3 runs (144 atoms): 64 to 72 s each on one H100.", "r²SCAN+rVV10 search for a lower electronic state in our DFT code, 3 runs (144 atoms): 781 to 1,122 s each on 16 vCPUs (AMD EPYC 9755, Intel Xeon 6975P-C).", "screened hybrid single point in our DFT code (144 atoms): 53 s on one H200.", "screened hybrid single point with a search for a lower electronic state in our DFT code, 3 runs (144 atoms): 166 to 182 s each on one H100.", "rev-vdW-DF2 single point in our DFT code (144 atoms): 48 s on 16 vCPUs (AMD EPYC).", "rev-vdW-DF2 relaxation with a search for a lower electronic state in our DFT code, 3 runs (144 atoms): 616 to 775 s each on 16 vCPUs (AMD EPYC 9755).", "r²SCAN+rVV10 spin–orbit single point in our DFT code (144 atoms): 18 s on one H200.", "r²SCAN+rVV10 spin–orbit single point with a search for a lower electronic state in our DFT code, 3 runs (144 atoms): 54 to 75 s each on one H100."]}